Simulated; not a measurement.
{"formula": "Sr2Cu3O4Br2", "space_group": "I4/mmm", "property": "magnetic ground state among collinear orders", "method": {"name": "r²SCAN+U (U = 3 eV on Cu)", "program": "dft", "known_error": "It can choose the wrong order, or give one to a crystal that really has none, and on three antiferromagnets of divalent Cu in our tests, r²SCAN with a U made the strongest coupling 1.3 to 1.9 times the measured one. Its competing phases and elements may have used one too. Put on one zero, their energies agreed within 0.13 meV per atom in nine of ten, but about one magnetic run in fifty ended in another state."}, "notes": ["The moments are spins alone, and a site's is that within a sphere whose radius is about 0.4 of its atom's shortest bond.", "A label such as Cu1 counts that element's sites, in the structure's order.", "In our tests on ten oxides and oxychlorides of divalent Cu, the gap in r²SCAN with a U missed measured ones by 0.4 eV on average, and was from 1.0 too narrow to 0.4 too wide."], "caution": "Some of these results are doubtful; see the notes after them.", "structure": {"cell": {"a": 5.487, "c": 13.404}, "sites": [["Sr", "4e", 0, 0, 0.3705], ["Cu", "2a", 0, 0, 0], ["Cu", "4c", 0, 0.5, 0], ["O", "8h", 0.2512, 0.2512, 0], ["Br", "4d", 0, 0.5, 0.25]], "relaxed_in": "r²SCAN+U (U = 3 eV on Cu)", "starting_structure": "a measured one from the Crystallography Open Database"}, "values": {"magnetic_order": "ferrimagnetic", "kind_of_order_is_decided_in_this_method": false, "net_moment_μB_per_formula_unit": 1.0, "magnetisation_T": 0.058, "site_moments_μB": {"Cu1": 0.68, "Cu2": [0.6, -0.6], "O": 0.08}, "list_of_orders": [{"order": "the ground state's order (spins opposed in half of the Cu1–Cu2 pairs at 2.74 Å, all of the Cu2–Cu2 pairs at 3.88 Å and all at 6.70 Å)", "energy_meV_per_magnetic_atom": -115}, {"order": "spins opposed in half of the Cu1–Cu2 pairs at 2.74 Å, all of the Cu2–Cu2 pairs at 3.88 Å and none at 6.70 Å", "energy_meV_per_magnetic_atom": -115}, {"order": "spins opposed in 1/4 of the Cu1–Cu2 pairs at 2.74 Å, half of the Cu2–Cu2 pairs at 3.88 Å and half at 6.70 Å", "energy_meV_per_magnetic_atom": -73}, {"order": "parallel spins", "energy_meV_per_magnetic_atom": 0}]}, "ground_state": {"method": "r²SCAN+U", "program": "dft", "energy_above_hull_meV_per_atom": 4}, "notes_on_the_results": {"notes": ["By their coarse meshes of k-points, the list's energies can be several meV off.", "The magnetic order is undecided, since the lowest states are too close to rank with confidence. One of them has opposed spins and no net moment, and the values are for another. Spins are opposed in half of the Cu1–Cu2 pairs at 2.74 Å and in all of the Cu2–Cu2 pairs at 3.88 Å. The pairs that O bridges at over 140° are Cu–O–Cu at 3.88 Å (179°), all opposed.", "This is the lowest state found from 11 collinear starts. The list's distances and energies, per Cu, are from rougher runs with fewer k-points, on the structure relaxed from parallel spins. With the full k-points, and relaxed only where that promised a gain, this state lies 117 meV per Cu below parallel spins. Relaxing this order promised next to no gain, so its structure is the one to which the parallel start relaxed. The list leaves out further states, from −63 up. In the list, the state at 0 is a metal.", "The electrons with a U may settle in several states, and this is the lowest that a search found in this cell."]}}